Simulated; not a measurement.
{"formula": "SrCeEuNbO6", "space_group": "P-1", "property": "electric field gradients and quadrupole couplings", "method": {"name": "r²SCAN+U (U = 1 eV on Ce)", "program": "dft", "known_error": "In our tests on 74 crystals, none a known magnet or with a U, 83 quadrupole couplings lay typically 10% from the measured ones, but small ones can be far off, and in four salts with nearly degenerate d orbitals Fe's Mössbauer splittings were mostly 1.6 to 3 times too large."}, "notes": ["The gradients are for atoms at rest. Vzz is the tensor's principal value of largest size. A coupling is the size of eQVzz/h, for the isotope's tabulated quadrupole moment Q (Stone, IAEA, INDC(NDS)-0833, 2021). A site's number counts its element's sites in the structure's order.", "Spin–orbit coupling is left out, which can move the gradients at and beside Ce and Eu. In our tests it moved some heavy elements' by next to nothing, and Bi's in Bi₂Se₃ by over half.", "We haven't compared a gradient at Eu with measurement, so the known error doesn't cover it.", "The gradients are those of the magnetic state, whose order, uneven filling of the orbitals or slight distortion can give a site a gradient or an asymmetry that the structure's symmetry forbids. Where it makes a site's atoms differ, the largest is given. An NQR line leaves out the hyperfine field of that order, which would split it.", "The remaining notes are on the crystal's structure and ground state.", "r²SCAN can make the volume of a compound of divalent Eu 5% too small.", "r²SCAN puts europium's filled 4f states too high, so the real gap may be much wider than r²SCAN's.", "r²SCAN+U can choose the wrong magnetic order, or give one to a crystal that really has none."], "caution": "Some of these results are doubtful; see the notes after them.", "values": {"sites": {"Sr": {"Vzz_1e21_V_per_m2": -5.12, "asymmetry": 0.5, "isotope": "87Sr", "quadrupole_coupling_size_MHz": 37.8, "highest_NQR_line_MHz": 6.17}, "Ce1": {"Vzz_1e21_V_per_m2": null}, "Ce2": {"Vzz_1e21_V_per_m2": null}, "Eu": {"Vzz_1e21_V_per_m2": -12.6, "asymmetry": 0.52, "isotope": "151Eu", "quadrupole_coupling_size_MHz": 276, "highest_NQR_line_MHz": 79.0}, "Nb1": {"Vzz_1e21_V_per_m2": 2.04, "asymmetry": 0.93, "Vzz_axis": "at 67° to its shortest bond (to O)", "isotope": "93Nb", "quadrupole_coupling_size_MHz": 15.8, "highest_NQR_line_MHz": 2.44}, "Nb2": {"Vzz_1e21_V_per_m2": -2.99, "asymmetry": 0.93, "Vzz_axis": "at 38° to its shortest bond (to O)", "isotope": "93Nb", "quadrupole_coupling_size_MHz": 23.2, "highest_NQR_line_MHz": 3.58}, "O1": {"Vzz_1e21_V_per_m2": -0.86, "asymmetry": 0.33, "isotope": "17O", "quadrupole_coupling_size_MHz": 0.529, "highest_NQR_line_MHz": 0.156}, "O2": {"Vzz_1e21_V_per_m2": 1.59, "asymmetry": 0.65, "isotope": "17O", "quadrupole_coupling_size_MHz": 0.984, "highest_NQR_line_MHz": 0.276}, "O3": {"Vzz_1e21_V_per_m2": 1.66, "asymmetry": 0.46, "isotope": "17O", "quadrupole_coupling_size_MHz": 1.03, "highest_NQR_line_MHz": 0.297}, "O4": {"Vzz_1e21_V_per_m2": 1.41, "asymmetry": 0.76, "isotope": "17O", "quadrupole_coupling_size_MHz": 0.875, "highest_NQR_line_MHz": 0.241}, "O5": {"Vzz_1e21_V_per_m2": -1.37, "asymmetry": 0.72, "isotope": "17O", "quadrupole_coupling_size_MHz": 0.85, "highest_NQR_line_MHz": 0.236}, "O6": {"Vzz_1e21_V_per_m2": -0.8, "asymmetry": 0.35, "isotope": "17O", "quadrupole_coupling_size_MHz": 0.494, "highest_NQR_line_MHz": 0.145}}}, "structure": {"cell": {"a": 5.843, "b": 6.033, "c": 8.361, "alpha": 89.8, "beta": 89.61, "gamma": 90}, "sites": [["Sr", "2i", 0.0125, 0.5491, 0.2476], ["Ce", "1a", 0, 0, 0], ["Ce", "1h", 0.5, 0.5, 0.5], ["Eu", "2i", 0.4824, 0.0519, 0.2507], ["Nb", "1b", 0, 0, 0.5], ["Nb", "1e", 0.5, 0.5, 0], ["O", "2i", 0.1099, 0.0376, 0.7263], ["O", "2i", 0.1805, 0.272, 0.4381], ["O", "2i", 0.2225, 0.3166, 0.0483], ["O", "2i", 0.2745, 0.8152, 0.4458], ["O", "2i", 0.3237, 0.7763, 0.0616], ["O", "2i", 0.4001, 0.5448, 0.7729]], "relaxed_in": "r²SCAN+U (U = 1 eV on Ce)", "starting_structure": "a calculated one from the Alexandria database"}, "ground_state": {"method": "r²SCAN+U", "program": "dft", "energy_above_hull_meV_per_atom": 14, "magnetic_order": "ferromagnetic", "kind_of_order_is_decided_in_this_method": false}, "notes_on_the_results": {"notes": ["In 10²¹ V/m², Vzz comes out as +4.39 (asymmetry 0.97) at Ce1 and +6.11 (asymmetry 0.57) at Ce2. That isn't given as a value, since the f shell may be partly filled, and this calculation can't be relied on for which of its orbitals are filled.", "By Löwdin's projections, Nb1's d orbitals hold 3.05 electrons, and dxy + dx²−y² − (dxz + dyz)/2 − dz² is +0.03, with z along the axis of Vzz; Nb2's d orbitals hold 3.06 electrons, and dxy + dx²−y² − (dxz + dyz)/2 − dz² is −0.06, with z along the axis of Vzz. These counts move charge from anions to cations, so they compare only between sites with like neighbours, and to about 0.03 electron. A positive imbalance makes Vzz more positive, but uneven p orbitals, which aren't counted, often outweigh it.", "Where the asymmetry is near 1, Vzz's sign and axis say little.", "The remaining notes are on the crystal's structure and ground state.", "Three compounds that might be among its lowest competing phases, Ce₁₃Eu₃O₂₄ (structure by analogy, space group C2, with 40 atoms in its primitive cell), Ce₁₅EuO₂₄ (structure by analogy, space group C2, with 40 atoms in its primitive cell) and Ce₇EuO₁₂ (structure by analogy, space group I2_12_12_1, with 40 atoms in its primitive cell), went uncalculated, so the energy above the hull may be too low.", "The magnetic order is undecided, since the lowest states are too close to rank with confidence.", "The electrons with a U may settle in several states, and this is the lowest that a search found in this cell."]}, "run_times": {"this_property": ["r²SCAN+U single point with electric field gradients (20 atoms, 192 k-points, spin-polarised): 3.2 min on 16 vCPUs (AMD EPYC).", "r²SCAN+U single point (20 atoms, 192 k-points, spin-polarised): 3.0 min on 16 vCPUs (AMD EPYC).", "Together these used 99 vCPU-minutes."]}}